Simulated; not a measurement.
{"formula": "In2IrO6", "space_group": "Pnnm", "property": "orbital make-up of the electronic states", "method": {"name": "r²SCAN, with Löwdin's projections of the states", "program": "our DFT code", "known_error": "In our tests on 61 crystals, our DFT code and VASP agreed within 0.05 eV on a centre and 1 point on a share nine times in ten, but another choice of orbitals often changes a share by 10 to 60% of itself, and typically moves a centre by 0.1 eV, or by 0.3 for an early metal's d and 0.7 for a metal's p."}, "notes": ["Our DFT code projects the states on free atoms' orbitals, made orthogonal by Löwdin's method, and our own script averages over energy, so counts and shares are approximate.", "A shell's centre is the mean energy of the middle 80% of its filled states, over all its element's atoms, and its marks are the means around their 10% and 90% points. Its count includes its share of the bonds, so a formally empty shell has one too.", "What a shell has below the lowest energy that is counted, as in the 2s bands of N, O and F, is left out, so its count can be short.", "Energies are from the valence-band top, and states are counted down to −12 eV, or −17 for In 5s. A shell may have gaps between its marks, so its centre is a mean and needn't be a level. Weight in a distant band can pull a mark far out, and the centre too.", "The shares of the highest filled and the lowest empty state are means over any states that are degenerate with them. Those within 0.3 eV can differ, since a flatter band nearby can outweigh that state.", "The rest of the states lies in shells that aren't named, such as most elements' outer s, or in no orbital, as between the atoms. Most metals' empty p shells aren't projected on, so their neighbours' counts and shares take in part of that weight.", "These states are calculated without spin–orbit coupling, which would split In 5p and Ir 5d.", "The remaining notes are on the crystal's structure and ground state.", "The magnetic orders were compared without spin–orbit coupling, which is strong on Ir, and can change which is lowest.", "r²SCAN can choose the wrong magnetic order, or give one to a crystal that really has none."], "caution": "The crystal's structure or ground state is in some doubt; see the notes after the results.", "values": {"filled_shells": {"In 5s": {"electrons_per_atom": 0.5, "centre_eV": -5.18, "lower_mark_eV": -7.2, "upper_mark_eV": -2.0}, "In 5p": {"electrons_per_atom": 0.6, "centre_eV": -3.75, "lower_mark_eV": -6.4, "upper_mark_eV": -1.4}, "Ir 5d": {"electrons_per_atom": 6.0, "centre_eV": -4.82, "lower_mark_eV": -6.9, "upper_mark_eV": -0.5}, "O 2p": {"electrons_per_atom": 4.8, "centre_eV": -2.88, "lower_mark_eV": -6.1, "upper_mark_eV": -0.9}}, "shares_within_0.3_eV_of_the_valence_band_top_percent": {"O 2p": 62, "Ir 5d": 33, "In 5p": 2, "the rest": 2}, "shares_within_0.3_eV_of_the_conduction_band_bottom_percent": {"Ir 5d": 51, "O 2p": 39, "In 5s": 5, "In 5p": 3, "the rest": 2}, "shares_of_the_highest_filled_state_percent": {"O 2p": 64, "Ir 5d": 32, "In 5p": 1, "the rest": 2}, "shares_of_the_lowest_empty_state_percent": {"Ir 5d": 53, "O 2p": 36, "In 5s": 6, "In 5p": 2, "the rest": 2}}, "structure": {"cell": {"a": 5.049, "b": 5.38, "c": 8.784}, "sites": [["In", "4e", 0, 0, 0.2004], ["Ir", "2c", 0, 0.5, 0], ["O", "4g", 0.1915, 0.1994, 0], ["O", "8h", 0.2123, 0.6581, 0.1575]], "relaxed_in": "r²SCAN", "starting_structure": "a calculated one from the Alexandria database"}, "ground_state": {"method": "r²SCAN", "program": "our DFT code", "energy_above_hull_meV_per_atom": 86, "magnetic_order": "antiferromagnetic"}, "notes_on_the_results": {"notes": ["The remaining notes are on the crystal's structure and ground state.", "Without a U, the gap in r²SCAN of a compound with moments on an open d shell can be several times too narrow."]}, "run_times": {"this_property": ["Our DFT code, r²SCAN single point with density of states (36 atoms, 4×4×4 k-mesh, 448-point k-mesh for the density of states, spin-polarised): 2.2 min on 16 vCPUs (AMD EPYC)."]}}